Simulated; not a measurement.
{"formula": "Sr3Mg9Zn2", "space_group": "Immm", "property": "orbital make-up of the electronic states", "method": {"name": "r²SCAN, with Löwdin's projections of the states", "program": "our DFT code", "known_error": "In our tests on 61 crystals, our DFT code and VASP agreed within 0.05 eV on a centre and 1 point on a share nine times in ten, but another choice of orbitals often changes a share by 10 to 60% of itself, and typically moves a centre by 0.1 eV, or by 0.3 for an early metal's d and 0.7 for a metal's p."}, "notes": ["Our DFT code projects the states on free atoms' orbitals, made orthogonal by Löwdin's method, and our own script averages over energy, so counts and shares are approximate.", "A shell's centre is the mean energy of the middle 80% of its filled states, over all its element's atoms, and its marks are the means around their 10% and 90% points. Its count includes its share of the bonds, so a formally empty shell has one too.", "In our tests against measurement (in arXiv:1505.05245 and arXiv:2007.11150), r²SCAN put the d states of Zn and Cd 1.6 to 3.2 eV too high.", "Energies are from the Fermi level, and states are counted down to −17 eV. A shell may have gaps between its marks, so its centre is a mean and needn't be a level. Weight in a distant band can pull a mark far out, and the centre too.", "Densities of states are of both spins, and are converged to about 5%, except beside narrow peaks and in dips. Those at the Fermi level are averaged over about 0.1 eV, so beside a steep edge they take in its tail.", "The empty d shell of Sr is projected on for the shares, and not for the counts.", "The d shell of Sr is wide enough to take in part of the neighbours' states, so its weight at the Fermi level can be too high."], "caution": "Some of these results are doubtful; see the notes after them.", "values": {"filled_shells": {"Zn 3d": {"electrons_per_atom": 10.0, "centre_eV": -7.21, "lower_mark_eV": -7.3, "upper_mark_eV": -7.2}}, "states_at_the_fermi_level_per_eV_per_atom": 0.55, "mean_states_per_eV_per_atom_in_ranges_from_the_fermi_level": {"−1.5 to 0 eV": 0.5, "−0.3 to 0 eV": 0.57, "0 to 0.3 eV": 0.53, "0 to 1.5 eV": 0.5}, "shares_at_the_fermi_level_percent": {"Sr 4d": 41, "the rest": 59}, "states_at_the_fermi_level_per_eV_per_atom_of_its_element": {"Sr 4d": 1.05, "Zn 3d": 0.004}}, "structure": {"cell": {"a": 4.884, "b": 11.095, "c": 14.249}, "sites": [["Sr", "2a", 0, 0, 0], ["Sr", "4i", 0, 0, 0.3163], ["Mg", "2d", 0.5, 0, 0.5], ["Mg", "8l", 0, 0.2796, 0.1102], ["Mg", "8l", 0, 0.3508, 0.3253], ["Zn", "4h", 0, 0.2186, 0.5]], "relaxed_in": "r²SCAN", "starting_structure": "a calculated one from the Alexandria database"}, "ground_state": {"method": "r²SCAN", "program": "our DFT code", "energy_above_hull_meV_per_atom": 83, "magnetic_order": "none"}, "notes_on_the_results": {"notes": ["Within 1.5 eV of the Fermi level the density of states, per eV and atom and averaged over about 0.1 eV, is highest (0.60) at −0.30 eV. Within 1.5 eV of the Fermi level it is lowest (0.35) at −1.40 eV.", "The rest of the states lies in shells that aren't named, such as most elements' outer s, or in no orbital, as between the atoms. At the Fermi level it is so large that the named shells are a poor description. Most metals' empty p shells aren't projected on, so their neighbours' counts and shares take in part of that weight."]}, "run_times": {"this_property": ["Our DFT code, r²SCAN single point with density of states, 2 runs (14 atoms, 8×8×8 k-mesh, 15×15×15 k-mesh for the density of states): 72 s to 2.0 min each on 16 vCPUs.", "Of these, the runs added for the analysis of the shells (methods run: r²SCAN) used 31 vCPU-minutes.", "Of these, the runs added for the analysis of the Fermi level (methods run: r²SCAN) used 19 vCPU-minutes.", "A calculation may also rest on runs that weren't added for it."]}}